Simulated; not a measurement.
{"formula": "NaPH2", "space_group": "C2/c", "property": "spin–orbit splittings at the band edges", "method": {"name": "r²SCAN with spin–orbit coupling", "program": "dft", "known_error": "In our tests on 11 semiconductors with no atom heavier than tellurium, r²SCAN's split-off energies were typically 5% under the measured ones (in Carrier and Wei, arXiv:cond-mat/0403409), while its gaps are usually too narrow, and its spin splittings have had only one test against measurement (Sakano et al., arXiv:1205.3005)."}, "notes": ["The bands, and so the gap, were made self-consistent with spin–orbit coupling, with no atom moved.", "The crystal has an inversion, which with time reversal keeps every level twofold, so no band's spins are split.", "Coordinates of k are in the reciprocal axes of the conventional cell.", "The remaining notes are on the crystal's structure and ground state.", "The gap in r²SCAN is typically 20 to 30% too narrow, by our tests."], "structure": {"cell": {"a": 6.234, "b": 6.564, "c": 6.062, "beta": 104.61}, "sites": [["Na", "4e", 0, 0.2114, 0.25], ["P", "4e", 0, 0.7494, 0.25], ["H", "8f", 0.1415, 0.4006, 0.8823]], "relaxed_in": "r²SCAN", "starting_structure": "a calculated one from the Alexandria database"}, "values": {"r²SCAN_gap_without_the_coupling_eV": 2.65, "r²SCAN_gap_with_the_coupling_eV": 2.65, "valence_top_at": "near k = (0.33, 0, 0.29)", "conduction_bottom_at": "near k = (0.08, 0, 0.11)", "valence_spin_splitting_meV": 0, "valence_spin_splitting_coefficient_α_eV_Å": 0, "conduction_spin_splitting_meV": 0, "conduction_spin_splitting_coefficient_α_eV_Å": 0}, "ground_state": {"method": "r²SCAN", "program": "dft", "energy_above_hull_meV_per_atom": 0, "magnetic_order": "none"}, "notes_on_the_results": {"notes": ["Without the coupling, neither edge is a threefold level that lies clear of the other bands, so no split-off energy is given."]}, "run_times": {"this_property": ["r²SCAN+SOC single point with band energies (8 atoms, 75 k-points, with a search for the band edges over many further k-points): 9 s on 16 vCPUs (AMD EPYC)."]}}